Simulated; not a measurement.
{"formula": "AcZnPa2N5", "space_group": "I4/mcm", "property": "band gap", "method": {"name": "HSE06, without phonons or spin–orbit coupling, but for the values that name the coupling", "program": "dft", "known_error": "In our three tests on gaps that end in an empty f level, HSE06 without spin–orbit coupling lay 0 to 1.1 eV above the measured optical gap."}, "notes": ["The change that spin–orbit coupling makes to the gap is from HSE06 made self-consistent with it.", "Coordinates of k are in the reciprocal axes of the conventional cell.", "The remaining notes are on the crystal's structure and ground state.", "Few compounds of Pa have been made, so a missing competing phase is likelier than usual."], "structure": {"cell": {"a": 6.65, "c": 11.49}, "sites": [["Zn", "4b", 0, 0.5, 0.25], ["Ac", "4a", 0, 0, 0.25], ["Pa", "8h", 0.1772, 0.6772, 0], ["N", "4c", 0, 0, 0], ["N", "16l", 0.154, 0.654, 0.3715]], "relaxed_in": "r²SCAN", "starting_structure": "a calculated one from the Alexandria database"}, "values": {"band_gap_eV": 1.51, "gap_type": "indirect", "valence_top_at": "Γ", "conduction_bottom_at": "zone-boundary point k = (0, 0, 1)", "least_direct_gap_eV": 1.64, "least_direct_gap_at": "zone-boundary point k = (0, 0, 1)", "band_gap_with_spin_orbit_eV": 1.42, "least_direct_gap_with_spin_orbit_eV": 1.65}, "ground_state": {"method": "r²SCAN", "program": "dft", "energy_above_hull_meV_per_atom": 0, "band_gap_eV": 0.9, "band_gap_with_spin_orbit_eV": 0.84, "magnetic_order": "none"}, "run_times": {"this_property": ["HSE06 single point with band energies (18 atoms, 75 k-points, bands at 3 k-points): 4.2 min on 32 vCPUs (Intel Xeon).", "HSE06 single point (18 atoms, 16 k-points): 28 s on 16 vCPUs (Intel Xeon).", "HSE06+SOC single point (18 atoms, 16 k-points): 4.3 min on 32 vCPUs (Intel Xeon).", "Together these used 4.7 vCPU-hours."]}}